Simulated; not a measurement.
{"formula": "ScNiCuSi2", "space_group": "I-4m2", "property": "surface energy and work function", "of": {"face": "(1 0 1)", "terminations": ["Sc, with Ni at 0.88 Å beneath it as cut", "Cu, with Si at 0.47 Å beneath it as cut"]}, "method": {"name": "r²SCAN on a slab", "program": "dft", "known_error": "In our r²SCAN tests, work functions were 0.2 eV too low on average and up to 0.7 (37 faces of 16 crystals), and five elements' mean surface energies within 21% of measurement; compounds' are untested."}, "notes": ["The slab has no spin, so any moment that Ni would take up at the face is left out.", "The surface stress is rough: in our test on one face of a metal, it went from 0.8 to 1.9 N/m with the mesh and the thickness.", "The cut breaks 20.1 Sc–Si (2.91 Å), 15.1 Sc–Cu (3.10 Å), 10.0 Ni–Cu (2.68 Å), 5.0 Cu–Si (2.30 Å), 5.0 Ni–Si (2.30 Å) and 5.0 Sc–Ni (3.10 Å) bonds per nm², for the two new faces together.", "The slab's two sides differ, so its energy and stress are their means, and any pair of numbers is in the order of the terminations.", "The slab is bare and stoichiometric. A learned potential (PET-OMat) chose its cut and starting positions, from which r²SCAN relaxed it, with its middle held. A reconstruction may have been missed, and no other thickness was tried."], "values": {"mean_surface_energy_J_per_m2": 1.85, "work_function_eV": [2.86, 4.87], "mean_tensile_surface_stress_averaged_over_directions_N_per_m": 0.3, "outer_atoms_move_out_from_slab_middle_A": [{"Sc": -0.35}, {"Cu": -0.25}]}, "structure": {"cell": {"a": 3.789, "c": 9.799}, "sites": [["Sc", "2a", 0, 0, 0], ["Ni", "2c", 0, 0.5, 0.25], ["Cu", "2d", 0, 0.5, 0.75], ["Si", "4e", 0, 0, 0.3829]], "relaxed_in": "r²SCAN", "starting_structure": "a calculated one from the Alexandria database", "slab": {"atoms": 20, "thickness_A": 14.1, "surface_cell": {"a": 3.79, "b": 5.58, "gamma": 109.8}}}, "ground_state": {"method": "r²SCAN", "program": "dft", "energy_above_hull_meV_per_atom": 3, "magnetic_order": "none"}, "notes_on_the_results": {"notes": ["Another cut of this face gives 1.88 J/m², as the mean of its two sides."]}, "run_times": {"this_property": ["The learned potential PET-OMat, first guess at the structure, which DFT may not use (5 atoms): 6 s on 4 vCPUs (Intel Xeon).", "The learned potential PET-OMat, screening and relaxations of candidate slabs, 3 runs (at most 112 atoms): from 25 s (1 face) to 2.7 min (13 faces) on 16 vCPUs (AMD EPYC), summing to 3.6 min.", "r²SCAN relaxation in a fixed cell, 6 runs (cell with vacuum): from 18 s (15 atoms, 100 k-points, 4 steps) to 2.5 min (40 atoms, 40 k-points, 5 steps) on 16 vCPUs (Intel Xeon), summing to 6.2 min.", "r²SCAN single point, 9 runs: from 26 s (10 atoms, 1,694 k-points) to 1.9 min (30 atoms, 105 k-points, cell with vacuum) on 16 vCPUs (Intel Xeon), summing to 10 min.", "r²SCAN single point, 3 runs (5 atoms): from 97 s (4,275 k-points) to 2.0 min (2,835 k-points) on 4 vCPUs (Intel Xeon), summing to 5.2 min.", "Together these used 5.7 vCPU-hours.", "These runs were for 6 cuts of its faces together."]}}